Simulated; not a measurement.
{"formula": "Cs2KScCl6", "space_group": "Fm-3m", "property": "dielectric response", "method": {"name": "r²SCAN perturbation theory for the field, and r²SCAN+rVV10 finite displacements for the vibrations, at 0 K", "program": "dft"}, "notes": ["The indices and the reflectance, at normal incidence, hold well below the gap and above the vibrations, and the polarisability is by Clausius and Mossotti's relation.", "Tensors have x along a and y in the plane of a and b, and a Born tensor is that of the atom at its site's listed position, with a row for each direction of the field.", "The listed frequencies are harmonic, at Γ and transverse, with each degenerate set given once, and a negative one is imaginary. Stability away from Γ wasn't calculated.", "The remaining notes are on the crystal's structure and ground state.", "The gap of a halide in r²SCAN+rVV10 is typically 25 to 35% too narrow, by our tests."], "caution": "Some of these results are doubtful; see the notes after them.", "values": {"static_permittivity": null, "electronic_permittivity": 2.68, "ionic_permittivity": null, "refractive_index": 1.64, "principal_refractive_indices": [1.636, 1.636, 1.636], "birefringence": 0.0, "reflectance_below_the_gap": 0.058, "electronic_polarisability_Å3_per_formula_unit": 27.0, "static_permittivity_tensor": null, "electronic_permittivity_tensor": [[2.68, 0, 0], [0, 2.68, 0], [0, 0, 2.68]], "born_charges_e": [{"site": "Cs", "mean": 1.3}, {"site": "K", "mean": 1.28}, {"site": "Sc", "mean": 3.36}, {"site": "Cl", "mean": -1.21, "tensor": [[-1.93, 0, 0], [0, -0.84, 0], [0, 0, -0.84]]}], "infrared_active_frequencies_cm-1": [48, 118, 206, 313], "permittivity_that_each_adds": null, "other_optical_frequencies_cm-1": [-24, 40, 80, 134, 239, 304], "highest_polar_longitudinal_frequency_cm-1": 357}, "structure": {"cell": {"a": 10.805}, "sites": [["Cs", "8c", 0.25, 0.25, 0.25], ["K", "4a", 0, 0, 0], ["Sc", "4b", 0.5, 0.5, 0.5], ["Cl", "24e", 0.2708, 0, 0]], "relaxed_in": "r²SCAN+rVV10", "starting_structure": "a calculated one from the Materials Project"}, "ground_state": {"method": "r²SCAN+rVV10", "program": "dft", "energy_above_hull_meV_per_atom": 0, "magnetic_order": "none"}, "notes_on_the_results": {"notes": ["The static permittivity is too unsure to count as a result. A vibration at Γ is imaginary, at 24i cm⁻¹, so in r²SCAN+rVV10 the crystal would distort, unless zero-point motion or heat holds it. The ions' response holds only at a minimum. Moving the atoms along the vibration at 24i cm⁻¹ would lower the space group to I4/m, R-3 or C2/m, or further, depending on how its components are combined. As calculated, the static permittivity would be 8.00.", "The lowest optical vibration's kinetic energy is 100% Cl, and the highest one's 53% Sc and 46% Cl.", "The structure's symmetry forbids piezoelectricity."], "on_the_method": {"known_error": "In our tests against measurements, in r²SCAN, electronic permittivities under 5, in transition metals' compounds, were typically 10% off (4 crystals)."}}, "run_times": {"this_property": ["r²SCAN+rVV10 finite-difference Γ-point phonons with their ground state (10 atoms, 3×3×3 k-mesh): 17 s on 16 vCPUs (AMD EPYC).", "r²SCAN DFPT permittivity and Born charges with their ground state (10 atoms, 3×3×3 k-mesh, further k-points of its own for the field's response): 21 s on 4 vCPUs (AMD EPYC).", "Together these used 5.9 vCPU-minutes."]}}